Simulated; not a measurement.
{"formula": "Nb3Al2", "space_group": "P4/mbm", "property": "relaxed structure and formation energy", "method": {"name": "r²SCAN", "program": "dft", "known_error": "On alloys and other crystals with few anions or none in our tests, it missed measured formation enthalpies by 0.05 eV per atom and volumes by 1.5% on average. Its competing phases and elements may have used any of our builds. Put on one zero, their energies agreed within 0.13 meV per atom in nine of ten, but about one magnetic run in fifty ended in another state."}, "notes": ["A learned potential took the relaxation's first steps, and DFT finished it. No distortion of lower symmetry was looked for, except any that an order of spins or orbitals brings, so the crystal may be unstable against one.", "The hull is built from a list of measured and predicted phases of these elements, in the same method. Most of those were relaxed by a learned potential and then loosely by DFT, which in a few left the potential's cell as it was.", "In our tests the cohesive energies of 22 transition metals missed by 0.4 eV per atom on average, and a compound carries its elements' errors in proportion.", "The states at the Fermi level are averaged over about 0.1 eV.", "A label such as Nb1 counts that element's sites, in the structure's order.", "The formation energy is relative to bcc Nb and fcc Al.", "Our list of phases has no other structure of this formula, so none was compared."], "structure": {"cell": {"a": 6.999, "c": 3.493}, "sites": [["Nb", "2a", 0, 0, 0], ["Nb", "4h", 0.1746, 0.6746, 0.5], ["Al", "4g", 0.3744, 0.8744, 0]], "relaxed_in": "r²SCAN", "before_relaxation": {"source": "a calculated one from the Alexandria database", "space_group": "P4/mbm", "cell": {"a": 7.024, "c": 3.5}, "sites": [["Nb", "2a", 0, 0, 0], ["Nb", "4h", 0.1746, 0.6746, 0.5], ["Al", "4g", 0.374, 0.874, 0]]}}, "values": {"formation_energy_eV_per_atom": -0.333, "energy_above_hull_meV_per_atom": 36, "cohesive_energy_eV_per_atom": 5.63, "band_gap_eV": 0.0, "states_at_fermi_level_per_eV_per_atom": 0.37, "unenhanced_sommerfeld_coefficient_mJ_per_K2_per_mol_of_atoms": 0.86, "density_g_per_cm3": 6.46, "volume_Å3_per_atom": 17.11, "magnetic_order": "none", "dimensions_of_bonding": 3, "is_polar": false, "nearest_neighbours_Å": {"Al–Al": 2.49, "Nb–Al": 2.64}, "neighbours": {"Nb1": "4 Al at 2.76 Å and 10 Nb (8 at 3.12 and 2 at 3.49 Å)", "Nb2": "6 Al (2 at 2.64 and 4 at 2.75 Å) and 7 Nb (4 at 3.12, 1 at 3.46 and 2 at 3.49 Å)", "Al": "1 Al at 2.49 Å and 8 Nb (2 at 2.64, 4 at 2.75 and 2 at 2.76 Å)"}, "lowest_mixture_of_other_formulas": [{"formula": "Nb2Al", "space_group": "P4_2/mnm", "share_of_atoms": 0.84, "formation_energy_eV_per_atom": -0.349, "structure_is_from": "the Materials Project"}, {"formula": "NbAl3", "space_group": "I4/mmm", "share_of_atoms": 0.16, "formation_energy_eV_per_atom": -0.481, "structure_is_from": "the Materials Project"}], "energy_above_that_mixture_meV_per_atom": 36}, "notes_on_the_results": {"notes": ["The relaxed crystal is itself among the listed phases, one built by analogy with a form of Nb₃Ga₂.", "No lower state came from starting with parallel spins."]}, "run_times": {"relaxation_and_ground_state": ["The learned potential PET-MAD, first guess at the structure, which DFT may not use (10 atoms): 9 s on 4 vCPUs (Intel Xeon).", "r²SCAN single point, 5 runs (10 atoms): from 5 s (180 k-points, light settings) to 17 s (72 k-points, spin-polarised) on 4 vCPUs, summing to 50 s.", "r²SCAN relaxation (10 atoms, 216 k-points, 6 steps): 30 s on 4 vCPUs (AMD EPYC 7R43).", "r²SCAN single point with band energies (10 atoms, 252 k-points, bands at 148 k-points): 19 s on 4 vCPUs (Intel Xeon Platinum 8488C).", "Together these used 7.2 vCPU-minutes."]}}